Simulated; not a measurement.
{"formula": "Fe2ScF9", "space_group": "P-3m1", "property": "surface energy and band edges", "of": {"face": "(0 1 -1 1)", "termination": "half a plane of F, with Fe2ScF6 at 1.92 Å beneath it as cut"}, "method": {"name": "r²SCAN+U (U = 2.5 eV on Fe) on a slab, with HSE06 for the band edges that are marked so", "program": "dft", "known_error": "Magnets with a gap are untested, and on ten faces of other crystals ionisation energies were on average 0.8 eV too low in r²SCAN and 0.4 eV off in HSE06, and up to 1.7 and 1.1 too low. No slab in those tests had a U."}, "notes": ["The slab was started in the crystal's magnetic order, and no other was tried at the face.", "The band edges are the crystal's own, and leave out the face's states in the gap.", "The moments are sizes, for each element's outermost atoms, however deep those lie. Each is within a sphere whose radius is about 0.4 of its atom's shortest bond, so a change in that bond at the face changes the value by that alone.", "The cut leaves half of one plane on each side, and a face that ends in a whole plane can have very different values.", "The cut breaks 4.3 Sc–F (2.01 Å) and 2.2 Fe–F (1.93 Å) bonds per nm², for the two new faces together.", "With a U, the d or f electrons at a face may have several states, and no other was sought.", "The slab is bare and stoichiometric. A learned potential (PET-OMat) chose its cut and starting positions, from which r²SCAN+U relaxed it, with its middle held. A reconstruction may have been missed.", "The remaining notes are on the crystal's structure and ground state.", "In our tests on five chlorides and bromides, the gap in r²SCAN with a U was up to 1.5 eV too narrow. We have tested no fluoride, whose gap may be several eV too narrow.", "r²SCAN+U can choose the wrong magnetic order, or give one to a crystal that really has none."], "caution": "Some of these results are doubtful; see the notes after them.", "values": {"surface_energy_J_per_m2": 0.7, "ionisation_energy_eV": 10.7, "electron_affinity_eV": 6.33, "ionisation_energy_hse06_eV": 11.69, "electron_affinity_hse06_eV": 5.98, "gap_at_face_eV": 2.36, "filled_surface_states_above_valence_top_eV": 1.66, "empty_surface_states_below_conduction_bottom_eV": 0.35, "tensile_surface_stress_averaged_over_directions_N_per_m": 0.8, "outer_atoms_move_out_from_slab_middle_A": {"F": -0.06}, "moment_within_spheres_of_topmost_atoms_μB": {"Fe": 3.91}, "their_moment_within_spheres_in_the_crystal_μB": {"Fe": 4.1}}, "structure": {"cell": {"a": 5.535, "c": 6.786}, "sites": [["Fe", "2d", "1/3", "2/3", 0.3394], ["Sc", "1a", 0, 0, 0], ["F", "3f", 0.5, 0, 0.5], ["F", "6i", 0.1702, 0.8298, 0.1729]], "relaxed_in": "r²SCAN+U (U = 2.5 eV on Fe)", "starting_structure": "a calculated one, made by putting other elements into a structure from the Materials Project or the Crystallography Open Database and relaxing it with the learned potential PET-OMat", "slab": {"atoms": 120, "thickness_A": 19.6, "surface_cell": {"a": 8.76, "b": 11.07, "gamma": 71.6}}}, "ground_state": {"method": "r²SCAN+U", "program": "dft", "energy_above_hull_meV_per_atom": 12, "magnetic_order": "antiferromagnetic"}, "notes_on_the_results": {"notes": ["The surface stress isn't converged with thickness: a thinner slab gives 1.1 N/m.", "Another cut of this face gives 0.68 J/m²."]}, "run_times": {"this_property": ["The learned potential PET-OMat, first guess at the structure, which DFT may not use (12 atoms): 8 s on 4 vCPUs (AMD EPYC).", "The learned potential PET-OMat, screening and relaxations of candidate slabs, 3 runs (at most 96 atoms): from 2.0 min (1 face) to 11 min (13 faces) on 16 vCPUs (AMD EPYC), summing to 16 min.", "r²SCAN+U relaxation in a fixed cell, 8 runs (spin-polarised, cell with vacuum): from 45 s (36 atoms, 9 k-points, 6 steps) to 5.0 min (120 atoms, 4 k-points, 9 steps) on 16 vCPUs (AMD EPYC), summing to 17 min.", "r²SCAN+U single point, 14 runs (spin-polarised): from 16 s (24 atoms, 48 k-points) to 2.7 min (120 atoms, 6 k-points, cell with vacuum) on 16 vCPUs (AMD EPYC), summing to 13 min.", "r²SCAN+U single point (12 atoms, 72 k-points, spin-polarised): 21 s on 4 vCPUs (AMD EPYC).", "r²SCAN+U single point with band energies, 4 runs (spin-polarised, cell with vacuum): from 2.6 min (60 atoms, 12 k-points, bands at 29 k-points) to 6.5 min (120 atoms, 6 k-points, bands at 17 k-points) on 16 vCPUs (AMD EPYC), summing to 18 min.", "r²SCAN+U single point with band energies (12 atoms, 36 k-points, bands at 1 k-point, spin-polarised): 9 s on 4 vCPUs (AMD EPYC).", "HSE06 single point with band energies (12 atoms, 36 k-points, bands at 1 k-point, spin-polarised): 22 s on 16 vCPUs (AMD EPYC).", "HSE06 single point, 4 runs (spin-polarised, cell with vacuum): from 86 s (36 atoms, 6 k-points) to 4.6 min (72 atoms, 4 k-points) on 16 vCPUs (AMD EPYC), summing to 14 min.", "Together these used 21 vCPU-hours.", "These runs were for 4 cuts of its faces together."]}}